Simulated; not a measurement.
{"formula": "C6H4N6O8Pb3", "space_group": "C2/c", "property": "spin–orbit splittings at the band edges", "method": {"name": "r²SCAN with spin–orbit coupling", "program": "dft", "known_error": "In our tests on 11 semiconductors with no atom heavier than tellurium, r²SCAN's split-off energies were typically 5% under the measured ones (in Carrier and Wei, arXiv:cond-mat/0403409), while its gaps are usually too narrow, and its spin splittings have had only one test against measurement (Sakano et al., arXiv:1205.3005)."}, "notes": ["The bands, and so the gap, were made self-consistent with spin–orbit coupling, with no atom moved.", "The crystal has an inversion, which with time reversal keeps every level twofold, so no band's spins are split.", "Coordinates of k are in the reciprocal axes of the conventional cell.", "The remaining notes are on the crystal's structure and ground state.", "The gap in r²SCAN+rVV10 is typically 20 to 30% too narrow, by our tests.", "With spin–orbit coupling a gap in r²SCAN+rVV10 is usually too narrow, so it needn't be nearer the real one than the gap without."], "caution": "The crystal's structure or ground state is in some doubt; see the notes after the results.", "structure": {"cell": {"a": 16.641, "b": 6.478, "c": 12.402, "beta": 117.24}, "sites": [["Pb", "4e", 0, 0.2092, 0.25], ["Pb", "8f", 0.0625, 0.293, 0.6114], ["C", "8f", 0.1706, 0.0042, 0.9648], ["C", "8f", 0.167, 0.4961, 0.9409], ["C", "8f", 0.2467, 0.1022, 0.3577], ["O", "8f", 0.0413, 0.3465, 0.0955], ["O", "8f", 0.1003, 0.0255, 0.9772], ["O", "8f", 0.0936, 0.4634, 0.8472], ["O", "8f", 0.2468, 0.1816, 0.2651], ["N", "8f", 0.1679, 0.0585, 0.36], ["N", "8f", 0.1709, 0.4299, 0.544], ["N", "8f", 0.2531, 0.0419, 0.0625], ["H", "8f", 0.0972, 0.2781, 0.1096], ["H", "8f", 0.2539, 0.0854, 0.143]], "relaxed_in": "r²SCAN+rVV10", "starting_structure": "a measured one from the Crystallography Open Database"}, "values": {"r²SCAN_gap_without_the_coupling_eV": 3.86, "r²SCAN_gap_with_the_coupling_eV": 3.61, "valence_top_at": "zone-boundary point k = (1, 0, 0)", "conduction_bottom_at": "zone-boundary point k = (1, 0, 0)", "valence_spin_splitting_meV": 0, "valence_spin_splitting_coefficient_α_eV_Å": 0, "conduction_spin_splitting_meV": 0, "conduction_spin_splitting_coefficient_α_eV_Å": 0}, "ground_state": {"method": "r²SCAN+rVV10", "program": "dft", "energy_above_hull_meV_per_atom": 9, "magnetic_order": "none"}, "notes_on_the_results": {"notes": ["Without the coupling, neither edge is a threefold level that lies clear of the other bands, so no split-off energy is given.", "The remaining notes are on the crystal's structure and ground state.", "The ground state's band edges weren't searched for again with spin–orbit coupling, so its gap with that may be too wide."]}, "run_times": {"this_property": ["r²SCAN single point, 2 runs (54 atoms): 11 s (24 k-points) and 15 s (72 k-points) on 16 vCPUs (AMD EPYC).", "r²SCAN single point with band energies, 2 runs (54 atoms, 24 k-points): 15 s (bands at 16 k-points) and 26 s (bands at 61 k-points) on 16 vCPUs (AMD EPYC).", "r²SCAN+SOC single point with band energies (54 atoms, 24 k-points, with a search for the band edges over many further k-points): 35 s on 16 vCPUs (AMD EPYC).", "Together these used 27 vCPU-minutes."]}}